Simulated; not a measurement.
{"formula": "Ni8GaB2", "space_group": "C2/m", "property": "Bader charges", "method": {"name": "r²SCAN, with Bader's analysis of the density", "program": "our DFT code", "known_error": "In our tests on over 100 crystals, our DFT code's and VASP's mean charges of an element differed by 0.01 e in the median, and by about 0.3 e at most, in perchlorates, where our DFT code's match a calculation with all the electrons."}, "notes": ["A Bader charge is not an oxidation state: in a salt it's usually smaller, and in an alloy it also counts how the atoms share the space.", "Our own script averages the atoms' charges, and gives any maximum of the density on a bond between two like atoms of a non-metal or metalloid to those atoms.", "Electrons between the atoms, as in an electride, count as an atom's unless the density has a maximum there."], "values": {"mean_charges_e": {"Ni": 0.02, "Ga": 0.37, "B": -0.25}, "mean_basin_volumes_Å3": {"Ni": 10.5, "Ga": 11.4, "B": 7.1}}, "structure": {"cell": {"a": 6.286, "b": 9.26, "c": 3.905, "beta": 105.12}, "sites": [["Ni", "4g", 0, 0.2531, 0], ["Ni", "4i", 0.3946, 0, 0.2018], ["Ni", "8j", 0.2008, 0.1306, 0.5868], ["Ga", "2a", 0, 0, 0], ["B", "4h", 0, 0.3154, 0.5]], "relaxed_in": "r²SCAN", "starting_structure": "a calculated one from the Alexandria database"}, "ground_state": {"method": "r²SCAN", "program": "our DFT code", "energy_above_hull_meV_per_atom": 82, "magnetic_order": "none"}, "run_times": {"this_property": ["Our DFT code, r²SCAN single point with Bader charges (11 atoms, 896 k-points): 45 s on 16 vCPUs (Intel Xeon)."]}}